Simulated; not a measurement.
{"formula": "CdSbS2Cl", "space_group": "Pnma", "property": "point defect", "of": {"defect": "S vacancy", "site": ["S", "4c", 0.2392, 0.25, 0.3324]}, "method": {"name": "DD-RSH-CAM supercell at one k-point, with the atoms held where r²SCAN left them after a search in PBEsol, and corrected for its size", "program": "VASP 6.6.1, with our DFT code for the band gap and the permittivities, and pydefect 0.10.1 for the correction", "known_error": "Seven anion vacancies' levels were 0.2 eV from measured ones on average."}, "notes": ["VASP then ran DD-RSH-CAM on four of the defect's structures and on the perfect cell, with the atoms held. Those are the states that were stable in r²SCAN or might become so, and the hybrid hasn't tested any other charge. The valence-band top is the perfect cell's highest level, moved by r²SCAN's step from its k-point to the true top, and the gap of 2.7 eV is DD-RSH-CAM's by our DFT code. These values leave out spin–orbit coupling, which narrows the ground state's gap by 0.06 eV. DD-RSH-CAM's share of exact exchange falls from 100% at short range to 14% at long range, which is the inverse of the crystal's electronic permittivity, and is half way between at 0.4 Å.", "Only the nearest neighbours are listed, so longer bonds may be left out.", "The remaining notes are on the crystal's structure and ground state.", "The gap in r²SCAN is typically 20 to 30% too narrow, by our tests."], "caution": "Some of these results are doubtful; see the notes after them.", "values": {"host_band_gap_eV": 2.65, "stable_charges": null, "transition_levels": [{"charges": "+2/-2", "above_valence_band_eV": null, "below_conduction_band_eV": null}]}, "structure": {"cell": {"a": 9.689, "b": 3.923, "c": 12.589}, "sites": [["Cd", "4c", -0.0029, 0.25, 0.2321], ["Sb", "4c", 0.316, 0.25, 0.9654], ["S", "4c", 0.0516, 0.25, 0.6104], ["S", "4c", 0.2392, 0.25, 0.3324], ["Cl", "4c", 0.431, 0.25, 0.6084]], "relaxed_in": "r²SCAN", "starting_structure": "a measured one from the Crystallography Open Database"}, "ground_state": {"method": "r²SCAN", "program": "our DFT code", "energy_above_hull_meV_per_atom": 0, "magnetic_order": "none"}, "notes_on_the_results": {"notes": ["Charges from +2 to −2 were calculated, in a supercell of 60 atoms whose images lie 9.7 Å apart. There, at one mean-value k-point, away from Γ, VASP relaxed 15 defect structures with PBEsol, and then, with r²SCAN, the best at each charge that the defect held. A relaxation stops, often at its first step in the second functional, once it is predicted to gain under 4 meV more in the first or 8 meV in the second, and that gain is counted. One that runs out of steps may have up to 50 meV left. The size correction (after Kumagai and Oba) uses a static permittivity of 14 to 63 by axis. Of two sites it is on the one that is lowest at a charge of +2, by 0.09 eV in PBEsol. Its other charges were started only there, and on another site its levels may differ.", "As the Fermi level rises through the gap, the defect's charge seems to go from +2 to −2. (+2/−2) isn't settled: at a charge of +1, the search for a trapped electron found only one that has at most a quarter of its orbital on any one atom, and whose depth this method can't give. Whatever that state's energy, the charges +2 and 0 cross 1.82 eV above the valence-band top and 0.83 eV below the conduction-band bottom. The charge of −2 may not be stable at all, since the state at a charge of +1 may lie lower.", "Counting from the valence-band top, the study from r²SCAN's energies, in HSE06's gap of 2.4 eV, has (+2/0) unsettled at 1.51 eV; (0/−2) at 1.69 eV. That puts (0/−2) 0.72 eV below HSE06's conduction-band bottom. Not all of that study's levels are settled.", "At a charge of +2, its 2 nearest Cd (at first 2.63 to 2.66 Å away) move by 0.1 to 0.3 Å outwards, and its 2 nearest Sb (at first 2.63 Å away) move about 0.3 Å outwards. At a charge of −2, one Sb atom nearby moves 1.2 Å towards the site, and then has 1 S at 2.53 Å, 1 Cd at 2.88 Å and 1 Sb at 2.90 Å.", "These further numbers aren't settled. By DD-RSH-CAM's own states, at +2, 0, −1 and −2, (+2/−2) lies 0.85 eV below the conduction-band bottom."]}, "run_times": {"this_property": ["Our DFT code, r²SCAN DFPT permittivity and Born charges with their ground state (20 atoms, 40 k-points, further k-points of its own for the field's response): 80 s on 16 vCPUs (AMD EPYC).", "Our DFT code, RPA@r²SCAN dielectric matrix at one q-point with its ground state (20 atoms, 2 k-points, 1,996 empty bands, 150 eV screening cutoff): 91 s on 16 vCPUs (AMD EPYC).", "Our DFT code, DD-RSH-CAM single point (20 atoms, 24 k-points): 2.2 min on 32 vCPUs (Intel Xeon).", "Our DFT code, DD-RSH-CAM's screened stand-in single point with band energies (20 atoms, 24 k-points, bands at 3 k-points): 2.2 min on 32 vCPUs (AMD EPYC).", "Our DFT code, r²SCAN single point, 2 runs (20 atoms): 15 s (20 k-points) and 27 s (84 k-points) on 4 vCPUs (AMD EPYC).", "Our DFT code, HSE06 single point with band energies (20 atoms, 24 k-points, bands at 3 k-points): 2.1 min on 32 vCPUs (AMD EPYC).", "Our DFT code, r²SCAN single point with band energies (20 atoms, 48 k-points, bands at 4 k-points): 20 s on 4 vCPUs (AMD EPYC).", "Our DFT code, r²SCAN DFPT Γ-point phonons, permittivity and Born charges with their ground state (20 atoms, 40 k-points, further k-points of its own for the field's response): 2.2 min on 16 vCPUs (AMD EPYC).", "pydefect, finite-size charge corrections, 23 runs: 2 to 5 s each on 4 vCPUs, summing to 55 s.", "Its runs, timed or not, include those on the perfect crystal, and the semilocal search for the defect's structures."]}}